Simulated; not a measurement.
{"formula": "ScCu2P2", "space_group": "P-3m1", "property": "relaxed structure and formation energy", "method": {"name": "r²SCAN", "program": "dft", "known_error": "On compounds other than oxides and halides in our tests, it missed measured formation enthalpies by 0.06 eV per atom and volumes by 1.6% on average. Its competing phases and elements may have used any of our builds. Put on one zero, their energies agreed within 0.13 meV per atom in nine of ten, but about one magnetic run in fifty ended in another state."}, "notes": ["A learned potential took the relaxation's first steps, and DFT finished it. No distortion of lower symmetry was looked for, except any that an order of spins or orbitals brings, so the crystal may be unstable against one.", "The hull is built from a list of measured and predicted phases of these elements, in the same method. Most of those were relaxed by a learned potential and then loosely by DFT, which in a few left the potential's cell as it was.", "In our tests the cohesive energies of 22 transition metals missed by 0.4 eV per atom on average, and a compound carries its elements' errors in proportion.", "The states at the Fermi level are averaged over about 0.1 eV.", "The formation energy is relative to hcp Sc (ferromagnetic in r²SCAN, unlike the real metal; the moments lower that metal by about 40 meV per Sc atom), fcc Cu and black P (measured enthalpies usually start from red P or else from white P, which lies higher).", "Our list of phases has no other structure of this formula, so none was compared."], "structure": {"cell": {"a": 3.805, "c": 6.143}, "sites": [["Sc", "1a", 0, 0, 0], ["Cu", "2d", "1/3", "2/3", 0.3627], ["P", "2d", "1/3", "2/3", 0.7484]], "relaxed_in": "r²SCAN", "before_relaxation": {"source": "a calculated one, made by putting other elements into a structure from the Materials Project or the Crystallography Open Database and relaxing it with the learned potential PET-OMat", "space_group": "P-3m1", "cell": {"a": 3.825, "c": 6.116}, "sites": [["Sc", "1a", 0, 0, 0], ["Cu", "2d", "1/3", "2/3", 0.3609], ["P", "2d", "1/3", "2/3", 0.7496]]}}, "values": {"formation_energy_eV_per_atom": -0.772, "energy_above_hull_meV_per_atom": 0, "cohesive_energy_eV_per_atom": 4.49, "band_gap_eV": 0.0, "states_at_fermi_level_per_eV_per_atom": 0.4, "unenhanced_sommerfeld_coefficient_mJ_per_K2_per_mol_of_atoms": 0.95, "density_g_per_cm3": 5.05, "volume_Å3_per_atom": 15.4, "magnetic_order": "none", "dimensions_of_bonding": 3, "is_polar": false, "nearest_neighbours_Å": {"Cu–P": 2.3, "Sc–P": 2.69}, "neighbours": {"Sc": "6 P at 2.69 Å and 6 Cu at 3.13 Å [ScP₆ octahedron]", "Cu": "4 P (3 at 2.30 and 1 at 2.37 Å), 3 Cu at 2.77 Å and 3 Sc at 3.13 Å [CuP₄ tetrahedron]", "P": "4 Cu (3 at 2.30 and 1 at 2.37 Å) and 3 Sc at 2.69 Å"}, "shortest_distances_of_other_pairs_Å": {"Sc–Sc": 3.8}, "lowest_mixture_of_other_formulas": [{"formula": "Cu2P", "space_group": "Fm-3m", "share_of_atoms": 0.6, "formation_energy_eV_per_atom": -0.123, "structure_is_from": "Alexandria"}, {"formula": "ScP", "space_group": "Fm-3m", "share_of_atoms": 0.4, "formation_energy_eV_per_atom": -1.693, "structure_is_from": "the Materials Project"}], "energy_above_that_mixture_meV_per_atom": -21}, "notes_on_the_results": {"notes": ["Through its 6 P, Sc shares edges with 6 Sc and 6 Cu, and corners with 12 Cu. Through its 4 P, Cu shares edges with 3 Sc and 3 Cu, and corners with 6 Sc and 6 Cu (Cu–P–Cu 112°).", "The relaxed crystal is itself among the listed phases, one from Alexandria.", "No lower state came from starting with parallel spins."]}, "run_times": {"relaxation_and_ground_state": ["The learned potential PET-MAD, first guess at the structure, which DFT may not use (5 atoms): 9 s on 4 vCPUs (AMD EPYC).", "r²SCAN single point, 5 runs (5 atoms): from 6 s (450 k-points, light settings) to 9 s (1,352 k-points) on 4 vCPUs (AMD EPYC), summing to 38 s.", "r²SCAN relaxation (5 atoms, 576 k-points, 6 steps): 14 s on 4 vCPUs (AMD EPYC).", "r²SCAN relaxation (5 atoms, 1,352 k-points, 4 steps): 7 s on 16 vCPUs (AMD EPYC).", "r²SCAN single point with band energies (5 atoms, 700 k-points, bands at 349 k-points): 15 s on 4 vCPUs (AMD EPYC).", "Together these used 6.9 vCPU-minutes."]}}